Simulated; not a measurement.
{"material": "amorphous SiO₂/largely crystalline HfO₂ with an oxide layer of 75% U and 25% Yb", "family": "dipole layers between amorphous silica and largely crystalline hafnia", "design": {"dopant": "U", "codopant": "Yb", "share": 25}, "added_cations_1e14_per_cm2": {"U": 5.44, "Yb": 1.81}, "method": "Learned potentials made this structure. NEP89 quenched the two films, and PET-MAD relaxed them, and then, with every mass set to 25 u, melted the middle of the stack at 5000 K, held it at 3200 K for 4.5 ps, cooled it to 1400 K in 9 ps and then to 100 K, and relaxed it. r²SCAN in VASP at 420 eV (PAW, Γ point, dipole correction) then relaxed it for up to 12 steps, towards 0.12 eV/Å. Atoms tagged 0 stayed where the potentials put them, and those tagged 2 moved as one body. A threshold shift is the vacuum step of a blank, which is the same stack with a layer of HfO₂, less this stack's. The learned potential is poor for open 4f shells, so it melted Lu in place of Yb, and only the DFT relaxation tells the two apart. There Yb is trivalent, with its 4f electrons held in the core, so their levels are left out of the gap. Our DFT code has no PAW file of Eu, Gd or Yb with 4f in the core, so VASP calculated these cells. The undoped ones are our DFT code's.", "check_against_measurements": "This method missed its check: for six elements, differences between mean shifts were 0.32 V off, where 0.25 was allowed and predicting no change gives 0.44. That supports a large change's direction, and not its size. The other quantities are unchecked. No measured shift was compared for U. No measured shift was compared for Yb.", "limits": "There is no silicon channel, gate metal or fixed charge, and the layer was put at the interface by hand. The potentials have no explicit long-range electrostatics. PET-MAD's energies favour large dipoles more than r²SCAN's do, so it probably exaggerates differences between layers. The slab's free faces can set its gap. The melt's height is fixed by an assumed volume for each oxide, which the added thickness mostly repeats.", "note": "This is one small glass. Its step scatters from glass to glass by 0.6 to 1.2 V, depending on the layer, so only the mean of many is a prediction. A state's shares are of its weight inside VASP's PAW spheres, and another division would give other shares.", "zero_of_the_shifts": "The blank only adds HfO₂ to HfO₂, which should shift nothing, yet its vacuum step lies 0.26 ± 0.05 V from that of the stack with no layer, for an unknown cause. So the zero of these shifts is unsure by about that much, and those from the blank were mostly more negative than the measured ones. This layer's mean shift is negative from the blank and positive from the stack with no layer, so the calculation doesn't show which way it moves a threshold.", "threshold_shift_of_all_cells_V": {"mean": -0.079, "standard_error": 0.065, "cells": 127, "mean_from_the_stack_with_no_layer": 0.186}, "r2SCAN": {"vacuum_step_hafnia_less_silica_eV": -0.748, "slab_gap_eV": 1.716, "highest_filled_state_shares": {"Si": 0.0, "O": 0.93, "Hf": 0.05, "U": 0.02, "Yb": 0.0}, "lowest_empty_state_shares": {"Si": 0.0, "O": 0.03, "Hf": 0.0, "U": 0.97, "Yb": 0.0}, "threshold_shift_V": -0.493, "largest_force_left_eV_per_angstrom": 0.164, "dopants": {"U": {"effective_coordination_number": 4.19, "oxygen_bond_angstrom": 1.978, "share_of_its_oxygens_on_Si": 0.36, "share_of_its_oxygens_on_Hf": 0.2}, "Yb": {"effective_coordination_number": 5.29, "oxygen_bond_angstrom": 2.186, "share_of_its_oxygens_on_Si": 0.5, "share_of_its_oxygens_on_Hf": 0.17}}, "Si_O_Si_bridges": 41, "oxygens_on_one_Si": 14, "O_O_bonds": 0}, "structure_from_the_learned_potentials": {"cell_angstrom": [10.5, 10.5, 30.0], "elements": "Si Si O O O O Si Si O Si Si Si O O Si O O O O O Si Si Si O Si Si O O Si Si O Si O O O O O Si Si O O O O O O O O O O O Si O Si O O O Si O O O Si O O O O O O O O Si Si O O O O O Hf Hf Hf O O O Hf O O O O O Hf O Hf O Hf O O O O Hf O O Hf O Hf Hf Hf O O Hf Hf O Hf O O O O O Hf O O O O O Hf Hf Hf O Hf O Hf O O O O O O Hf O O O O O Hf O Hf O O O O O U O Yb O O O O U U O U O O U O Yb O O O O O O U O", "tags": "11101110100010000010101010011111000100001110011001001010010111100110010111211111121212222121212112221222111211222212111221212112221111222222112111111111111111111111111111111", "positions_angstrom": [[8.091, 9.378, 16.007], [8.12, 1.056, 9.136], [1.942, 5.842, 9.59], [2.651, 1.291, 7.162], [4.782, 9.17, 13.445], [1.617, 2.737, 17.128], [1.569, 6.831, 13.74], [8.625, 1.405, 6.052], [4.063, 2.545, 16.621], [2.862, 2.906, 7.092], [1.826, 6.92, 8.445], [10.411, 3.842, 6.003], [7.48, 8.204, 10.211], [6.499, 3.457, 7.326], [7.624, 4.631, 7.37], [4.256, 3.054, 6.171], [7.015, 5.874, 6.546], [8.949, 10.359, 5.63], [4.513, 0.284, 15.545], [7.37, 8.236, 5.504], [0.245, 0.568, 10.981], [3.783, 0.12, 7.199], [3.929, 3.429, 10.004], [3.461, 9.398, 6.168], [5.132, 9.356, 15.054], [7.291, 8.768, 8.71], [8.755, 1.414, 7.696], [6.866, 2.593, 17.163], [9.361, 4.886, 11.514], [7.828, 7.184, 11.423], [3.748, 7.92, 19.084], [2.586, 9.549, 9.736], [2.096, 7.242, 5.299], [6.136, 8.044, 7.82], [7.091, 1.838, 5.566], [4.536, 2.642, 13.443], [9.135, 4.276, 6.915], [0.604, 6.722, 5.786], [6.324, 7.329, 6.357], [3.176, 3.6, 8.551], [0.936, 1.893, 11.73], [6.732, 9.489, 15.152], [7.184, 2.281, 9.586], [7.843, 4.937, 8.934], [9.776, 2.42, 5.421], [8.087, 3.922, 11.237], [1.651, 8.35, 9.167], [1.421, 3.504, 6.586], [3.222, 7.095, 7.622], [8.25, 7.644, 12.95], [3.409, 7.758, 6.144], [8.639, 8.682, 7.751], [7.102, 3.842, 9.959], [4.869, 7.239, 5.635], [9.121, 6.353, 10.868], [10.0, 7.893, 5.521], [8.78, 8.806, 6.103], [7.181, 1.71, 14.735], [7.026, 10.352, 8.958], [9.469, 5.065, 13.109], [1.633, 5.204, 11.006], [2.352, 9.596, 17.188], [3.812, 1.981, 10.715], [5.224, 0.85, 6.975], [3.758, 9.966, 8.66], [4.641, 8.111, 15.941], [5.449, 4.062, 10.141], [0.204, 5.249, 5.166], [0.657, 6.54, 7.404], [3.346, 9.279, 12.732], [5.748, 2.313, 6.454], [9.378, 0.866, 10.14], [3.76, 9.567, 20.979], [3.656, 2.59, 20.784], [7.948, 2.53, 24.829], [6.563, 6.207, 11.666], [7.329, 5.822, 19.37], [4.784, 4.164, 20.823], [5.03, 7.843, 20.676], [9.138, 6.335, 20.149], [1.484, 0.201, 9.975], [2.698, 6.035, 24.822], [7.446, 9.771, 19.465], [10.39, 2.533, 24.772], [9.192, 10.294, 15.233], [7.95, 6.029, 24.824], [2.691, 9.534, 24.826], [10.344, 7.786, 22.815], [9.094, 7.782, 24.401], [7.894, 9.801, 17.537], [6.508, 9.53, 23.301], [6.046, 0.777, 19.168], [9.095, 0.779, 24.404], [1.026, 6.041, 21.213], [7.621, 4.277, 23.012], [5.941, 4.227, 19.204], [6.619, 7.85, 19.387], [3.842, 0.781, 24.402], [5.094, 0.78, 22.817], [7.623, 0.778, 23.016], [2.41, 9.439, 19.46], [5.094, 7.779, 22.815], [3.842, 7.783, 24.399], [3.844, 4.282, 24.403], [10.317, 0.698, 20.585], [4.114, 6.111, 12.909], [9.124, 9.303, 20.475], [1.258, 6.035, 23.296], [5.268, 6.295, 16.407], [3.738, 5.883, 20.602], [6.508, 6.029, 23.3], [7.622, 7.781, 23.014], [5.094, 4.28, 22.818], [10.345, 0.781, 22.816], [1.099, 9.536, 21.169], [10.391, 6.034, 24.769], [10.378, 7.756, 20.718], [0.269, 4.346, 10.911], [9.2, 4.856, 15.681], [2.372, 7.785, 23.007], [2.373, 0.784, 23.01], [3.411, 0.664, 18.934], [6.507, 2.527, 23.302], [7.186, 2.542, 19.175], [1.255, 9.535, 23.296], [8.606, 7.833, 15.971], [4.702, 0.882, 20.682], [10.386, 9.535, 24.771], [1.259, 2.533, 23.298], [2.697, 2.534, 24.827], [8.53, 1.156, 19.847], [8.568, 4.0, 19.582], [6.257, 6.009, 21.159], [2.012, 3.154, 14.131], [5.133, 9.53, 24.769], [9.095, 4.278, 24.399], [5.139, 2.53, 24.775], [5.14, 6.034, 24.775], [7.943, 9.53, 24.834], [2.373, 4.283, 23.012], [6.256, 2.514, 21.142], [10.397, 4.417, 20.46], [10.345, 4.279, 22.813], [2.465, 6.187, 19.098], [6.954, 4.07, 13.683], [0.973, 0.829, 15.423], [9.628, 2.275, 13.775], [0.531, 2.553, 21.032], [1.109, 4.721, 18.97], [2.192, 0.95, 17.14], [2.322, 8.284, 13.528], [2.704, 4.293, 15.986], [9.485, 1.997, 17.276], [1.51, 6.192, 12.244], [4.777, 4.61, 15.316], [1.139, 7.768, 19.136], [2.748, 2.254, 12.605], [5.549, 5.09, 13.205], [6.482, 6.418, 14.704], [9.495, 2.109, 15.512], [2.609, 0.174, 13.134], [3.343, 9.104, 11.124], [8.718, 6.327, 14.571], [10.446, 9.987, 12.108], [0.449, 9.68, 14.055], [0.148, 7.484, 14.212], [2.093, 5.91, 14.894], [0.841, 0.349, 18.939], [3.537, 5.647, 17.482], [6.251, 9.581, 21.194], [6.858, 6.038, 17.472], [5.622, 2.229, 15.582], [2.964, 4.224, 11.155]]}, "structure_after_r2SCAN": {"cell_angstrom": [10.5, 10.5, 30.0], "elements": "Si Si O O O O Si Si O Si Si Si O O Si O O O O O Si Si Si O Si Si O O Si Si O Si O O O O O Si Si O O O O O O O O O O O Si O Si O O O Si O O O Si O O O O O O O O Si Si O O O O O Hf Hf Hf O O O Hf O O O O O Hf O Hf O Hf O O O O Hf O O Hf O Hf Hf Hf O O Hf Hf O Hf O O O O O Hf O O O O O Hf Hf Hf O Hf O Hf O O O O O O Hf O O O O O Hf O Hf O O O O O U O Yb O O O O U U O U O O U O Yb O O O O O O U O", "tags": "11101110100010000010101010011111000100001110011001001010010111100110010111211111121212222121212112221222111211222212111221212112221111222222112111111111111111111111111111111", "positions_angstrom": [[8.102, 9.539, 15.96], [8.102, 1.066, 9.133], [1.9, 5.814, 9.559], [2.651, 1.291, 7.162], [4.778, 9.32, 13.37], [1.136, 3.063, 16.924], [1.5, 6.989, 13.673], [8.625, 1.405, 6.052], [3.662, 2.678, 16.4], [2.862, 2.906, 7.092], [1.826, 6.92, 8.445], [10.411, 3.842, 6.003], [7.472, 8.197, 10.194], [6.499, 3.457, 7.326], [7.624, 4.631, 7.37], [4.256, 3.054, 6.171], [7.015, 5.874, 6.546], [8.949, 10.359, 5.63], [4.738, 0.504, 15.41], [7.37, 8.236, 5.504], [0.233, 0.572, 10.929], [3.783, 0.12, 7.199], [3.915, 3.476, 10.011], [3.461, 9.398, 6.168], [5.215, 9.51, 14.945], [7.291, 8.768, 8.71], [8.755, 1.414, 7.696], [6.38, 3.076, 17.143], [9.351, 4.907, 11.571], [7.815, 7.183, 11.393], [3.604, 8.298, 19.016], [2.56, 9.576, 9.712], [2.096, 7.242, 5.299], [6.136, 8.044, 7.82], [7.091, 1.838, 5.566], [4.45, 2.785, 13.419], [9.135, 4.276, 6.915], [0.604, 6.722, 5.786], [6.324, 7.329, 6.357], [3.176, 3.6, 8.551], [0.911, 1.911, 11.661], [6.813, 9.476, 14.997], [7.181, 2.3, 9.588], [7.843, 4.937, 8.934], [9.776, 2.42, 5.421], [8.097, 3.93, 11.258], [1.652, 8.341, 9.18], [1.421, 3.504, 6.586], [3.222, 7.095, 7.622], [8.187, 7.721, 12.904], [3.409, 7.758, 6.144], [8.639, 8.682, 7.751], [7.106, 3.857, 9.982], [4.869, 7.239, 5.635], [9.12, 6.354, 10.869], [10.0, 7.893, 5.521], [8.78, 8.806, 6.103], [7.198, 1.862, 14.996], [7.026, 10.352, 8.958], [9.41, 5.171, 13.157], [1.621, 5.278, 11.02], [2.209, 9.94, 17.129], [3.73, 2.043, 10.749], [5.224, 0.85, 6.975], [3.758, 9.966, 8.66], [4.594, 8.352, 15.873], [5.446, 4.064, 10.149], [0.204, 5.249, 5.166], [0.657, 6.54, 7.404], [3.315, 9.395, 12.721], [5.748, 2.313, 6.454], [9.347, 0.862, 10.14], [3.648, 9.968, 20.868], [3.568, 2.992, 20.664], [7.823, 2.947, 24.707], [6.575, 6.178, 11.642], [7.218, 6.229, 19.296], [4.676, 4.571, 20.721], [4.913, 8.241, 20.578], [9.031, 6.722, 20.055], [1.44, 0.224, 9.88], [2.574, 6.452, 24.701], [7.321, 10.162, 19.364], [10.265, 2.95, 24.65], [9.196, 10.473, 15.208], [7.825, 6.446, 24.702], [2.567, 9.951, 24.705], [10.219, 8.202, 22.693], [8.97, 8.199, 24.28], [7.786, 10.017, 17.452], [6.383, 9.947, 23.18], [5.934, 1.165, 19.054], [8.971, 1.196, 24.282], [0.925, 6.453, 21.08], [7.496, 4.693, 22.89], [5.859, 4.652, 19.14], [6.49, 8.24, 19.312], [3.717, 1.198, 24.28], [4.969, 1.197, 22.695], [7.498, 1.194, 22.894], [2.287, 9.817, 19.375], [4.97, 8.196, 22.693], [3.717, 8.2, 24.277], [3.72, 4.699, 24.282], [10.165, 1.1, 20.494], [4.077, 6.377, 12.858], [9.003, 9.703, 20.358], [1.134, 6.452, 23.174], [5.135, 6.532, 16.364], [3.627, 6.274, 20.52], [6.383, 6.446, 23.179], [7.497, 8.198, 22.892], [4.969, 4.697, 22.697], [10.221, 1.198, 22.694], [0.971, 9.95, 21.055], [10.266, 6.451, 24.647], [10.243, 8.163, 20.611], [0.286, 4.372, 11.019], [9.063, 5.04, 15.691], [2.247, 8.202, 22.886], [2.248, 1.201, 22.889], [3.245, 1.062, 18.852], [6.382, 2.944, 23.18], [7.068, 2.944, 19.097], [1.131, 9.951, 23.175], [8.701, 8.008, 15.978], [4.587, 1.272, 20.566], [10.261, 9.951, 24.65], [1.134, 2.95, 23.177], [2.572, 2.951, 24.706], [8.391, 1.542, 19.755], [8.457, 4.391, 19.465], [6.146, 6.421, 21.066], [1.939, 3.442, 14.001], [5.008, 9.947, 24.648], [8.97, 4.695, 24.278], [5.014, 2.947, 24.654], [5.016, 6.451, 24.653], [7.819, 9.947, 24.713], [2.248, 4.7, 22.89], [6.156, 2.918, 21.02], [10.276, 4.825, 20.332], [10.22, 4.696, 22.692], [2.324, 6.588, 19.057], [6.783, 4.118, 13.753], [0.906, 1.087, 15.308], [9.61, 2.372, 13.622], [0.378, 2.958, 20.899], [0.991, 5.114, 18.841], [1.967, 1.317, 17.093], [2.28, 8.43, 13.53], [2.507, 4.565, 16.079], [9.013, 2.259, 17.138], [1.487, 6.351, 12.179], [4.6, 4.81, 15.307], [1.009, 8.171, 19.049], [2.65, 2.372, 12.597], [5.424, 5.23, 13.2], [6.374, 6.559, 14.649], [9.398, 2.338, 15.386], [2.591, 0.298, 13.15], [3.288, 9.193, 11.122], [8.631, 6.507, 14.563], [10.5, 9.992, 12.07], [0.446, 9.832, 14.047], [0.064, 7.625, 14.124], [2.013, 6.084, 14.838], [0.678, 0.744, 18.823], [3.416, 5.96, 17.464], [6.132, 9.994, 21.082], [6.737, 6.419, 17.397], [5.462, 2.5, 15.506], [2.982, 4.324, 11.161]]}, "run_times": ["melt and quench of 2 cells with the learned potential PET-MAD, 64 runs (173 atoms): 2,969 to 5,810 s each on 4 vCPUs (AMD EPYC, Intel Xeon).", "r²SCAN relaxation in VASP, 127 runs (173 atoms): 1,730 to 6,597 s each on 16 vCPUs (AMD EPYC, Intel Xeon).", "HSE06 single point in VASP, 4 runs (173 atoms): 1,782 to 3,195 s each on 16 vCPUs (AMD EPYC, Intel Xeon).", "r²SCAN relaxation in VASP, with no result as it passed its time limit: 24,004 s on 16 vCPUs (Intel Xeon)."]}